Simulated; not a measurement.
{"formula": "Y3RhIr2Zn2Sn", "space_group": "Amm2", "property": "relaxed structure and formation energy", "method": {"name": "r²SCAN", "program": "our DFT code", "known_error": "On alloys and other crystals with few anions or none in our tests, it missed measured formation enthalpies by 0.05 eV per atom and volumes by 1.5% on average. Its competing phases and elements may have used any of our builds. Put on one zero, their energies agreed within 0.13 meV per atom in nine of ten, but about one magnetic run in fifty ended in another state."}, "notes": ["A learned potential took the relaxation's first steps, and DFT finished it. No distortion of lower symmetry was looked for, except any that an order of spins or orbitals brings, so the crystal may be unstable against one.", "The values with spin–orbit coupling rest on a further run, with no atom moved. All the others leave it out. In our tests on six compounds, our DFT code and VASP differed by 0.01 eV per atom on average in the coupling's effect on the formation energy.", "The hull is built from a list of measured and predicted phases of these elements, in the same method. Most of those were relaxed by a learned potential and then loosely by DFT, which in a few left the potential's cell as it was.", "In our tests the cohesive energies of 22 transition metals missed by 0.4 eV per atom on average, and a compound carries its elements' errors in proportion.", "The states at the Fermi level are averaged over about 0.1 eV.", "A label such as Y1 counts that element's sites, in the structure's order.", "Our list of phases has no other structure of this formula, so none was compared.", "r²SCAN puts grey tin, the reference for Sn, about 0.1 eV per atom too far below white tin, the metal (against the real difference in Mehl et al., arXiv:2010.07168). So a metal's formation energy can be about 0.1 eV too high for each Sn atom, as our fit to measured intermetallics also finds, with a wide scatter. That changes its energy above the hull only where elemental Sn is a competing phase."], "values": {"formation_energy_eV_per_atom": -0.774, "energy_above_hull_meV_per_atom": 43, "cohesive_energy_eV_per_atom": 5.02, "band_gap_eV": 0.0, "states_at_fermi_level_per_eV_per_atom": 0.64, "unenhanced_sommerfeld_coefficient_mJ_per_K2_per_mol_of_atoms": 1.52, "density_g_per_cm3": 9.42, "volume_Å3_per_atom": 19.66, "magnetic_order": "none", "formation_energy_with_spin_orbit_eV_per_atom": -0.762, "band_gap_with_spin_orbit_eV": 0.0, "states_at_fermi_level_with_spin_orbit_per_eV_per_atom": 0.65, "dimensions_of_bonding": 3, "is_polar": true, "nearest_neighbours_Å": {"Rh–Sn": 2.64, "Rh–Zn": 2.68, "Ir–Zn": 2.74, "Y–Rh": 2.87, "Y–Ir": 2.91}, "neighbours": {"Y1": "1 Rh at 2.87 Å, 4 Ir at 2.95 Å, 4 Zn at 3.19 Å and 2 Sn at 3.22 Å", "Y2": "4 Ir (2 at 2.91 and 2 at 2.94 Å), 1 Rh at 3.01 Å, 4 Zn (2 at 3.09 and 2 at 3.24 Å) and 2 Sn at 3.27 Å", "Rh": "2 Sn at 2.64 Å, 4 Zn at 2.68 Å and 3 Y (1 at 2.87 and 2 at 3.01 Å)", "Ir": "2 Zn at 2.74 and 2.75 Å, 1 Sn at 2.79 Å and 6 Y (2 at 2.91, 2 at 2.94 and 2 at 2.95 Å)", "Zn": "2 Rh at 2.68 Å, 2 Ir at 2.74 and 2.75 Å, 6 Y (2 at 3.09, 2 at 3.19 and 2 at 3.24 Å), 1 Sn at 3.16 Å and 1 Zn at 3.23 Å", "Sn": "2 Rh at 2.64 Å, 2 Ir at 2.79 Å, 2 Zn at 3.16 Å and 6 Y (2 at 3.22 and 4 at 3.27 Å)"}, "shortest_distances_of_other_pairs_Å": {"Y–Y": 3.76, "Rh–Rh": 3.87, "Ir–Ir": 3.87, "Sn–Sn": 3.87}, "lowest_mixture_of_other_formulas": [{"formula": "YIrZn", "space_group": "Pnma", "share_of_atoms": 0.667, "formation_energy_eV_per_atom": -0.75, "structure_is_by_analogy": true}, {"formula": "YRhSn", "space_group": "P-62m", "share_of_atoms": 0.333, "formation_energy_eV_per_atom": -0.951, "structure_is_from": "the Materials Project"}], "energy_above_that_mixture_meV_per_atom": 43}, "structure": {"cell": {"a": 3.873, "b": 12.61, "c": 7.246}, "sites": [["Y", "2a", 0, 0, 0], ["Y", "4d", 0, 0.2075, 0.3993], ["Rh", "2a", 0, 0, 0.6038], ["Ir", "4e", 0.5, 0.1667, 0.1031], ["Zn", "4e", 0.5, 0.128, 0.7305], ["Sn", "2b", 0.5, 0, 0.3553]], "relaxed_in": "r²SCAN", "before_relaxation": {"source": "a calculated one from the Open Quantum Materials Database", "space_group": "Amm2", "cell": {"a": 3.893, "b": 12.683, "c": 7.303}, "sites": [["Y", "2a", 0, 0, 0], ["Y", "4d", 0, 0.207, 0.3989], ["Rh", "2a", 0, 0, 0.6031], ["Ir", "4e", 0.5, 0.1665, 0.1029], ["Zn", "4e", 0.5, 0.1279, 0.731], ["Sn", "2b", 0.5, 0, 0.3533]]}}, "notes_on_the_results": {"notes": ["The formation energy is relative to hcp Y (ferromagnetic in r²SCAN, unlike the real metal; the moments lower that metal by about 40 meV per Y atom), fcc Rh, fcc Ir, hcp Zn and grey Sn.", "No lower state came from starting with parallel spins."]}, "run_times": {"relaxation_and_ground_state": ["The learned potential PET-MAD, first guess at the structure, which DFT may not use (9 atoms): 12 s on 4 vCPUs (AMD EPYC).", "Our DFT code, r²SCAN single point, 5 runs (9 atoms): from 14 s (180 k-points, light settings) to 34 s (540 k-points) on 4 vCPUs (AMD EPYC), summing to 2.0 min.", "Our DFT code, r²SCAN relaxation (9 atoms, 224 k-points, 5 steps): 17 s on 16 vCPUs (AMD EPYC).", "Our DFT code, r²SCAN single point with band energies (9 atoms, 240 k-points, bands at 226 k-points): 14 s on 16 vCPUs (AMD EPYC).", "Our DFT code, r²SCAN single point with density of states (9 atoms, 128 k-points, 1,024-point k-mesh for the density of states): 10 s on 16 vCPUs (AMD EPYC).", "Our DFT code, r²SCAN+SOC single point with density of states (9 atoms, 128 k-points, 1,024-point k-mesh for the density of states): 34 s on 16 vCPUs (AMD EPYC).", "Together these used 29 vCPU-minutes."]}}